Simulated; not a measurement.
{"formula": "LiZnAcF6", "space_group": "P312", "property": "spin–orbit splittings at the band edges", "method": {"name": "r²SCAN with spin–orbit coupling", "program": "dft", "known_error": "In our tests on 11 semiconductors with no atom heavier than tellurium, r²SCAN's split-off energies were typically 5% under the measured ones (in Carrier and Wei, arXiv:cond-mat/0403409), while its gaps are usually too narrow, and its spin splittings have had only one test against measurement (Sakano et al., arXiv:1205.3005)."}, "notes": ["The bands, and so the gap, were made self-consistent with spin–orbit coupling, with no atom moved.", "Coordinates of k are in the reciprocal axes of the conventional cell.", "The remaining notes are on the crystal's structure and ground state.", "The gap of a halide in r²SCAN is typically 25 to 35% too narrow, by our tests."], "structure": {"cell": {"a": 5.234, "c": 5.287}, "sites": [["Li", "1a", 0, 0, 0], ["Zn", "1c", "1/3", "2/3", 0], ["Ac", "1f", "2/3", "1/3", 0.5], ["F", "6l", 0.0367, 0.3334, 0.2185]], "relaxed_in": "r²SCAN", "starting_structure": "a calculated one from the Alexandria database"}, "values": {"r²SCAN_gap_without_the_coupling_eV": 6.07, "r²SCAN_gap_with_the_coupling_eV": 6.02, "valence_top_at": "near k = (0.14, 0.14, 0.08)", "conduction_bottom_at": "Γ", "valence_spin_splitting_meV": 65, "conduction_spin_splitting_meV": 0, "conduction_spin_splitting_coefficient_α_eV_Å": "under 0.05"}, "ground_state": {"method": "r²SCAN", "program": "dft", "energy_above_hull_meV_per_atom": 74, "magnetic_order": "none"}, "notes_on_the_results": {"notes": ["Without the coupling, neither edge is a threefold level that lies clear of the other bands, so no split-off energy is given.", "Spins at the valence edge: the band's two branches lie 65 meV apart. The edge is a valley away from the k-points at which time reversal makes them meet, so it has no linear coefficient. Of such points the band comes nearest to the edge at Γ, 18 meV lower, near which its branches part by 2αk, with α of 0.34 eV Å along [0 0 1] and next to nothing across it.", "Spins at the conduction edge: the band's two branches lie within 1 meV of each other. Near Γ they have no splitting that is linear in k, or one with a coefficient under 0.05 eV Å."]}, "run_times": {"this_property": ["r²SCAN+SOC single point with band energies (9 atoms, 81 k-points, with a search for the band edges over many further k-points): 88 s on 16 vCPUs (Intel Xeon)."]}}